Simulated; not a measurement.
{"formula": "In2CrTeO8", "space_group": "Cmmm", "property": "magnetic ground state among collinear orders", "method": {"name": "r²SCAN", "program": "dft", "known_error": "On insulators without a U in our tests, it told rightly whether a magnet has a net moment or is an antiferromagnet in 124 of 135, missed measured ordered moments by 0.4 μB on average, and gave an order to 9 of 22 that really have none. Its competing phases and elements may have used one too. Put on one zero, their energies agreed within 0.13 meV per atom in nine of ten, but about one magnetic run in fifty ended in another state."}, "notes": ["The moments are spins alone, and a site's is that within a sphere whose radius is about 0.4 of its atom's shortest bond.", "A label such as O1 counts that element's sites, in the structure's order.", "The values with spin–orbit coupling rest on a further run, with no atom moved and the spins started along c. All the others leave it out."], "caution": "Some of these results are doubtful; see the notes after them.", "structure": {"cell": {"a": 6.569, "b": 6.861, "c": 6.245}, "sites": [["In", "4k", 0, 0, 0.2448], ["Cr", "2b", 0.5, 0, 0], ["Te", "2c", 0.5, 0, 0.5], ["O", "4g", 0.2216, 0, 0], ["O", "4h", 0.2103, 0, 0.5], ["O", "8n", 0, 0.3207, 0.2566]], "relaxed_in": "r²SCAN", "starting_structure": "a calculated one from the Alexandria database"}, "values": {"magnetic_order": "antiferromagnetic", "kind_of_order_is_decided_in_this_method": true, "net_moment_μB_per_formula_unit": 0.0, "site_moments_μB": {"Cr": [1.7, -1.7], "O1": [0.07, -0.07]}, "with_spin_orbit": {"sizes_of_spin_moments_μB": {"Cr": 1.7}}, "without_it_on_the_same_k_points": {"sizes_of_spin_moments_μB": {"Cr": 1.7}}, "list_of_orders": [{"order": "the ground state's order (spins opposed in half of the Cr–Cr pairs at 4.75 Å and all at 6.25 Å)", "energy_meV_per_magnetic_atom": -4.3}, {"order": "spins opposed in half of the Cr–Cr pairs at 4.75 Å and none at 6.25 Å", "energy_meV_per_magnetic_atom": -2.4}, {"order": "spins opposed in all of the Cr–Cr pairs at 4.75 Å and all at 6.25 Å", "energy_meV_per_magnetic_atom": -2.2}, {"order": "spins opposed in none of the Cr–Cr pairs at 4.75 Å and all at 6.25 Å", "energy_meV_per_magnetic_atom": -1.9}, {"order": "parallel spins", "energy_meV_per_magnetic_atom": 0}]}, "ground_state": {"method": "r²SCAN", "program": "dft", "energy_above_hull_meV_per_atom": 92}, "notes_on_the_results": {"notes": ["By their coarse meshes of k-points, the list's energies can be several meV off.", "Spins are opposed in half of the Cr–Cr pairs at 4.75 Å and in all at 6.25 Å. The spins form alternating (111) layers, 3.8 Å apart.", "This is the lowest state found from 11 collinear starts. The list's distances and energies, per Cr, are from rougher runs with fewer k-points, on the structure relaxed from parallel spins. With the full k-points, and relaxed only where that promised a gain, this state lies 4.3 meV per Cr below parallel spins. Relaxing this order promised next to no gain, so its structure is the one to which the parallel start relaxed. The list leaves out further states, from −0.1 up.", "Without a U, the gap in r²SCAN of a compound with moments on an open d shell can be several times too narrow."]}}